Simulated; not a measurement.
{"formula": "Y2Rh3Al", "space_group": "R-3m", "property": "relaxed structure and formation energy", "method": {"name": "r²SCAN", "program": "dft", "known_error": "On alloys and other crystals with few anions or none in our tests, it missed measured formation enthalpies by 0.05 eV per atom and volumes by 1.5% on average. Its competing phases and elements may have used any of our builds. Put on one zero, their energies agreed within 0.13 meV per atom in nine of ten, but about one magnetic run in fifty ended in another state."}, "notes": ["A learned potential took the relaxation's first steps, and DFT finished it. No distortion of lower symmetry was looked for, except any that an order of spins or orbitals brings, so the crystal may be unstable against one.", "The hull is built from a list of measured and predicted phases of these elements, in the same method. Most of those were relaxed by a learned potential and then loosely by DFT, which in a few left the potential's cell as it was.", "In our tests the cohesive energies of 22 transition metals missed by 0.4 eV per atom on average, and a compound carries its elements' errors in proportion.", "The states at the Fermi level are averaged over about 0.1 eV.", "The formation energy is relative to hcp Y (ferromagnetic in r²SCAN, unlike the real metal; the moments lower that metal by about 40 meV per Y atom), fcc Rh and fcc Al.", "Our list of phases has no other structure of this formula, so none was compared."], "values": {"formation_energy_eV_per_atom": -0.948, "energy_above_hull_meV_per_atom": 24, "cohesive_energy_eV_per_atom": 5.64, "band_gap_eV": 0.0, "states_at_fermi_level_per_eV_per_atom": 0.42, "unenhanced_sommerfeld_coefficient_mJ_per_K2_per_mol_of_atoms": 0.98, "density_g_per_cm3": 8.0, "volume_Å3_per_atom": 17.76, "magnetic_order": "none", "dimensions_of_bonding": 3, "is_polar": false, "nearest_neighbours_Å": {"Rh–Al": 2.53, "Y–Rh": 2.86}, "neighbours": {"Y": "9 Rh (3 at 2.86 and 6 at 3.20 Å), 4 Y (1 at 3.07 and 3 at 3.35 Å) and 3 Al at 3.27 Å", "Rh": "2 Al at 2.53 Å (180° apart), 4 Rh at 2.81 Å and 6 Y (2 at 2.86 and 4 at 3.20 Å) [icosahedron]", "Al": "6 Rh at 2.53 Å and 6 Y at 3.27 Å [icosahedron]"}, "lowest_mixture_of_other_formulas": [{"formula": "YRh", "space_group": "Pm-3m", "share_of_atoms": 0.667, "formation_energy_eV_per_atom": -0.874, "structure_is_from": "the Materials Project"}, {"formula": "RhAl", "space_group": "Pm-3m", "share_of_atoms": 0.333, "formation_energy_eV_per_atom": -1.167, "structure_is_from": "the Materials Project"}], "energy_above_that_mixture_meV_per_atom": 24}, "structure": {"cell": {"a": 5.625, "c": 11.667}, "sites": [["Y", "6c", 0, 0, 0.3686], ["Rh", "9d", 0.5, 0, 0.5], ["Al", "3a", 0, 0, 0]], "relaxed_in": "r²SCAN", "before_relaxation": {"source": "a calculated one from the Alexandria database", "space_group": "R-3m", "cell": {"a": 5.642, "c": 11.837}, "sites": [["Y", "6c", 0, 0, 0.3694], ["Rh", "9d", 0.5, 0, 0.5], ["Al", "3a", 0, 0, 0]]}}, "notes_on_the_results": {"notes": ["The relaxed crystal is itself among the listed phases, one from Alexandria.", "No lower state came from starting with parallel spins."]}, "run_times": {"relaxation_and_ground_state": ["The learned potential PET-MAD, first guess at the structure, which DFT may not use (6 atoms): 15 s on 4 vCPUs (AMD EPYC).", "r²SCAN single point, 5 runs (6 atoms): from 6 s (80 k-points, spin-polarised) to 12 s (10×10×10 k-mesh) on 4 vCPUs (AMD EPYC), summing to 46 s.", "r²SCAN relaxation (6 atoms, 500 k-points, 6 steps): 15 s on 4 vCPUs (AMD EPYC).", "r²SCAN single point with band energies (6 atoms, 484 k-points, bands at 247 k-points): 14 s on 4 vCPUs (AMD EPYC).", "Together these used 6.0 vCPU-minutes."]}}